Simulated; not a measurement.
{"formula": "CdSe", "space_group": "F-43m", "property": "point defect", "of": {"defect": "F on Se's site"}, "method": {"name": "DD-RSH-CAM supercell at one k-point, with the atoms held where r²SCAN+rVV10 left them after a search in PBEsol, and corrected for its size", "program": "VASP 6.6.1, with our DFT code for the band gap and the permittivities, and pydefect 0.10.1 for the correction", "known_error": "Seventeen donors' levels were 0.19 eV from measured ones on average, but the six deeper than 0.1 eV were 0.4 off and the worst 1.7."}, "notes": ["Charges from +1 to −1 were calculated, in a supercell of 54 atoms whose images lie 12.9 Å apart. There, at one mean-value k-point, away from Γ, VASP relaxed ten defect structures with PBEsol, and then, with r²SCAN+rVV10, the best at each charge that the defect held. A relaxation stops, often at its first step in the second functional, once it is predicted to gain under 4 meV more in the first or 8 meV in the second, and that gain is counted. One that runs out of steps may have up to 50 meV left. The size correction (after Kumagai and Oba) uses a static permittivity of 9.9.", "A DX centre isn't ruled out, since the search has missed that deep state of charge −1 in other such donors. Only the nearest neighbours are listed, so longer bonds may be left out.", "A shallow level's depth isn't the hybrid's own, since the model takes its mass and permittivity from the study in r²SCAN."], "caution": "The crystal's structure or ground state is in some doubt; see the notes after the results.", "structure": {"cell": {"a": 6.101}, "sites": [["Cd", "4a", 0, 0, 0], ["Se", "4c", 0.25, 0.25, 0.25]], "relaxed_in": "r²SCAN+rVV10", "starting_structure": "a calculated one from the Materials Project"}, "values": {"host_band_gap_eV": 2.02, "stable_charges": [1, 0], "transition_levels": [{"charges": "+1/0", "above_valence_band_eV": 2.0, "below_conduction_band_eV": 0.01, "kind": "shallow donor"}]}, "ground_state": {"method": "r²SCAN+rVV10", "program": "our DFT code", "energy_above_hull_meV_per_atom": 0, "magnetic_order": "none"}, "notes_on_the_results": {"notes": ["VASP then ran DD-RSH-CAM on three of the defect's structures and on the perfect cell, with the atoms held. Those are the states that were stable in r²SCAN or might become so, and the hybrid hasn't tested any other charge. The valence-band top is the perfect cell's highest level, moved by r²SCAN's step from its k-point to the true top, and the gap of 2.0 eV is DD-RSH-CAM's by our DFT code. DD-RSH-CAM's share of exact exchange falls from 100% at short range to 15% at long range, which is the inverse of the crystal's electronic permittivity, and is half way between at 0.4 Å.", "As the Fermi level rises through the gap, the defect's charge goes from +1 to 0. (+1/0) is shallow: no deeper state of its electron was found, and a hydrogen-like model with a calculated band mass of 0.11 free-electron masses binds it by roughly 0.015 eV. No negative state was found to be stable in the gap (though the crossing (+1/−1) lies only 0.19 eV inside the conduction band).", "Counting from the valence-band top, the study from r²SCAN+rVV10's energies, in HSE06's gap of 1.5 eV, has (+1/0) shallow, about 0.015 eV from the conduction-band bottom by a hydrogen-like model.", "At a charge of +1, it has 3 Cd at 2.30 to 2.68 Å, where Se had 4 Cd at 2.64 Å, and lies 0.5 Å off the site.", "The remaining notes are on the crystal's structure and ground state.", "At its size, the gap in r²SCAN+rVV10 is typically 20 to 40% too narrow, by our tests, and can be under half the real one."]}, "run_times": {"this_property": ["Our DFT code, r²SCAN DFPT permittivity and Born charges with their ground state (2 atoms, 7×7×7 k-mesh, 10×10×10 k-mesh for the density and further k-points of its own for the field's response): 21 s on 4 vCPUs (Intel Xeon).", "Our DFT code, RPA@r²SCAN dielectric matrix at one q-point with its ground state (2 atoms, 2×2×2 k-mesh, 510 empty bands, 150 eV screening cutoff): 4 s on 4 vCPUs (AMD EPYC).", "Our DFT code, DD-RSH-CAM single point (2 atoms, 7×7×7 k-mesh): 9 s on 16 vCPUs (AMD EPYC).", "Our DFT code, DD-RSH-CAM's screened stand-in single point with band energies (2 atoms, 7×7×7 k-mesh, bands at 1 k-point): 12 s on 16 vCPUs (AMD EPYC).", "Our DFT code, r²SCAN single point, 2 runs (2 atoms): 3 s (6×6×6 k-mesh) and 4 s (9×9×9 k-mesh) on 4 vCPUs (Intel Xeon).", "Our DFT code, r²SCAN single point with band energies, 3 runs (2 atoms): from 3 s (6×6×6 k-mesh, bands at 2 k-points) to 4 s (7×7×7 k-mesh, bands at 4 k-points) on 4 vCPUs, summing to 11 s.", "Our DFT code, HSE06 single point with band energies (2 atoms, 7×7×7 k-mesh, bands at 1 k-point): 12 s on 16 vCPUs (AMD EPYC).", "Our DFT code, r²SCAN DFPT Γ-point phonons, permittivity and Born charges with their ground state (2 atoms, 7×7×7 k-mesh, 10×10×10 k-mesh for the density and further k-points of its own for the field's response): 19 s on 4 vCPUs (AMD EPYC).", "pydefect, finite-size charge corrections, 11 runs: 2 to 3 s each on 4 vCPUs, summing to 24 s.", "Its runs, timed or not, include those on the perfect crystal, and the semilocal search for the defect's structures."]}}